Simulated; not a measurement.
{"formula": "HfNb2Mo", "space_group": "P4/mmm", "property": "orbital make-up of the electronic states", "method": {"name": "r²SCAN, with Löwdin's projections of the states", "program": "our DFT code", "known_error": "In our tests on 61 crystals, our DFT code and VASP agreed within 0.05 eV on a centre and 1 point on a share nine times in ten, but another choice of orbitals often changes a share by 10 to 60% of itself, and typically moves a centre by 0.1 eV, or by 0.3 for an early metal's d and 0.7 for a metal's p."}, "notes": ["Our DFT code projects the states on free atoms' orbitals, made orthogonal by Löwdin's method, and our own script averages over energy, so counts and shares are approximate.", "A shell's centre is the mean energy of the middle 80% of its filled states, over all its element's atoms, and its marks are the means around their 10% and 90% points. Its count includes its share of the bonds, so a formally empty shell has one too.", "Energies are from the Fermi level, and states are counted down to −17 eV. A shell may have gaps between its marks, so its centre is a mean and needn't be a level. Weight in a distant band can pull a mark far out, and the centre too.", "Densities of states are of both spins, and are converged to about 5%, except beside narrow peaks and in dips. Those at the Fermi level are averaged over about 0.1 eV, so beside a steep edge they take in its tail.", "The rest of the states lies in shells that aren't named, such as most elements' outer s, or in no orbital, as between the atoms. Most metals' empty p shells aren't projected on, so their neighbours' counts and shares take in part of that weight.", "These states are calculated without spin–orbit coupling, which would split Hf 5d."], "structure": {"cell": {"a": 3.25, "c": 6.943}, "sites": [["Hf", "1a", 0, 0, 0], ["Nb", "2h", 0.5, 0.5, 0.2774], ["Mo", "1b", 0, 0, 0.5]], "relaxed_in": "r²SCAN", "starting_structure": "a calculated one from the Alexandria database"}, "values": {"filled_shells": {"Hf 5d": {"electrons_per_atom": 3.0, "centre_eV": -1.56, "lower_mark_eV": -3.4, "upper_mark_eV": -0.3}, "Nb 4d": {"electrons_per_atom": 4.2, "centre_eV": -1.83, "lower_mark_eV": -3.6, "upper_mark_eV": -0.4}, "Mo 4d": {"electrons_per_atom": 5.3, "centre_eV": -2.02, "lower_mark_eV": -3.6, "upper_mark_eV": -0.5}}, "states_at_the_fermi_level_per_eV_per_atom": 1.19, "mean_states_per_eV_per_atom_in_ranges_from_the_fermi_level": {"−1.5 to 0 eV": 1.26, "−0.3 to 0 eV": 1.26, "0 to 0.3 eV": 1.03, "0 to 1.5 eV": 0.66}, "shares_at_the_fermi_level_percent": {"Nb 4d": 46, "Hf 5d": 23, "Mo 4d": 16, "the rest": 15}, "states_at_the_fermi_level_per_eV_per_atom_of_its_element": {"Hf 5d": 1.1, "Nb 4d": 1.08, "Mo 4d": 0.76}}, "ground_state": {"method": "r²SCAN", "program": "our DFT code", "energy_above_hull_meV_per_atom": 58, "magnetic_order": "none"}, "notes_on_the_results": {"notes": ["Within 1.5 eV of the Fermi level the density of states, per eV and atom and averaged over about 0.1 eV, is highest (1.41) at −0.80 eV. Within 1.5 eV of the Fermi level it is lowest (0.45) at +1.30 eV.", "The remaining notes are on the crystal's structure and ground state.", "Another structure of this formula, one from Alexandria in space group Immm, lies 38 meV per atom below the crystal."]}, "run_times": {"this_property": ["Our DFT code, r²SCAN single point with density of states (4 atoms, 605 k-points, 4,000-point k-mesh for the density of states): 37 s on 4 vCPUs (Intel Xeon)."]}}